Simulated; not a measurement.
{"formula": "NaCaBe2(BO3)2F", "space_group": "Cc", "property": "band gap", "method": {"name": "HSE06, without phonons or spin–orbit coupling, but for the values that name the coupling", "program": "dft"}, "notes": ["Coordinates of k are in the reciprocal axes of the conventional cell."], "values": {"band_gap_eV": 7.02, "gap_type": "indirect", "valence_top_at": "zone-boundary point k = (0.5, 0.5, 0)", "conduction_bottom_at": "Γ", "least_direct_gap_eV": 7.31, "least_direct_gap_at": "Γ", "band_gap_with_spin_orbit_eV": 7.02}, "structure": {"cell": {"a": 4.625, "b": 8.007, "c": 14.153, "beta": 89.69}, "sites": [["Na", "4a", 0, 0.005, 0], ["Ca", "4a", 0.0119, 0.01, 0.2511], ["Be", "4a", 0.0072, 0.3189, 0.1135], ["Be", "4a", 0.0354, 0.3399, 0.8892], ["B", "4a", 0.0266, 0.3188, 0.3625], ["B", "4a", 0.4896, 0.1529, 0.1399], ["O", "4a", 0.1464, 0.4749, 0.3672], ["O", "4a", 0.1956, 0.1797, 0.3771], ["O", "4a", 0.2407, 0.2035, 0.8386], ["O", "4a", 0.2811, 0.3303, 0.6271], ["O", "4a", 0.3101, 0.2829, 0.1664], ["O", "4a", 0.3665, -0.0032, 0.1314], ["F", "4a", 0.1085, 0.3078, 0.0018]], "relaxed_in": "r²SCAN", "starting_structure": "a measured one from the Crystallography Open Database"}, "ground_state": {"method": "r²SCAN", "program": "dft", "energy_above_hull_meV_per_atom": 13, "band_gap_eV": 5.83, "magnetic_order": "none"}, "notes_on_the_results": {"notes": ["Spin–orbit coupling doesn't change the gap in r²SCAN on this structure, and so is taken not to change HSE06's."], "on_the_method": {"known_error": "In our tests on 19 crystals other than halides to which it gave over 6 eV, HSE06 missed the measured gap, mostly an edge of absorption, by 0.65 eV on average, and was usually too narrow."}}, "run_times": {"this_property": ["HSE06 single point with band energies (26 atoms, 30 k-points, bands at 5 k-points): 43 s on 16 vCPUs (AMD EPYC).", "r²SCAN+SOC single point with band energies (26 atoms, 42 k-points, with a search for the band edges over many further k-points): 2.3 min on 16 vCPUs (AMD EPYC).", "Together these used 48 vCPU-minutes.", "Of these, the runs added for a study of the band edges with spin–orbit coupling (methods run: r²SCAN+SOC) used 36 vCPU-minutes.", "A calculation may also rest on runs that weren't added for it."]}}